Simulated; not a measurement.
{"formula": "K2Mn3V2O8(OH)2", "space_group": "C2/m", "property": "relaxed structure and formation energy", "method": {"name": "r²SCAN+U (U = 1.7 eV on Mn and 1 eV on V)", "program": "dft", "known_error": "On oxides and halides with a U in our tests, it missed measured formation enthalpies by 0.03 eV per atom and volumes by 1% on average. Its competing phases and elements may have used any of our builds. Put on one zero, their energies agreed within 0.13 meV per atom in nine of ten, but about one magnetic run in fifty ended in another state."}, "notes": ["The energies of the metals with a U, and of O₂, F₂ and Cl₂, each have a shift that is fitted to measured formation enthalpies.", "A label such as Mn1 counts that element's sites, in the structure's order.", "The formation energy is relative to bcc K, Mn's fitted energy, V's fitted energy, O₂'s fitted energy and H₂ molecules.", "Our list of phases has no other structure of this formula, so none was compared.", "Its gap is called direct or indirect in the zone of the magnetic cell, which is twice as large as the crystal's primitive cell and folds its bands.", "In our tests on oxides of divalent Mn or Ni, the gap in r²SCAN with a U was mostly too narrow, by up to 1.8 eV.", "r²SCAN+U can choose the wrong magnetic order, or give one to a crystal that really has none."], "values": {"formation_energy_eV_per_atom": -2.139, "energy_above_hull_meV_per_atom": 0, "band_gap_eV": 2.27, "gap_is_direct": false, "least_direct_gap_eV": 2.29, "density_g_per_cm3": 3.48, "volume_Å3_per_atom": 12.71, "magnetic_order": "antiferromagnetic", "kind_of_order_is_decided_in_this_method": true, "net_moment_μB_per_formula_unit": 0.0, "dimensions_of_bonding": 3, "is_polar": false, "nearest_neighbours_Å": {"O–H": 0.97, "V–O": 1.68, "Mn–O": 2.1, "K–O": 2.7}, "neighbours": {"K": "7 O at 2.70 to 3.13 Å [1 more O at 3.43 Å]", "Mn1": "6 O (2 at 2.10 and 4 at 2.23 Å) [MnO₆ octahedron, angles 85 to 95°]", "Mn2": "6 O (2 at 2.14, 2 at 2.17 and 2 at 2.21 Å) and 1 Mn at 2.88 Å [MnO₆ octahedron, angles 81 to 97°]", "V": "4 O (1 at 1.68 and 3 at 1.74 Å) [VO₄ tetrahedron]", "O1": "1 H at 0.97 Å and 3 Mn (1 at 2.10 and 2 at 2.14 Å)", "O2": "1 V at 1.68 Å and 4 K (1 at 2.70, 1 at 2.74 and 2 at 3.13 Å)", "O3 and O4": "1 V at 1.74 Å, 2 Mn at 2.17 to 2.23 Å and 1 K at 2.77 to 2.79 Å", "H": "1 O at 0.97 Å, facing 1 O at 1.84 Å (O–H···O 179°)"}, "shortest_distances_of_other_pairs_Å": {"K–V": 3.37, "Mn–V": 3.51, "K–Mn": 3.52, "V–V": 3.55, "K–K": 3.74}, "lowest_mixture_of_other_formulas": [{"formula": "KMnVO4", "space_group": "R-3", "share_of_atoms": 0.737, "formation_energy_eV_per_atom": -2.356, "structure_is_from": "our own calculations"}, {"formula": "Mn(OH)2", "space_group": "P-3m1", "share_of_atoms": 0.263, "formation_energy_eV_per_atom": -1.47, "structure_is_from": "the Materials Project"}], "energy_above_that_mixture_meV_per_atom": -16}, "measured": ["Measured at 293 K: a = 15.204 Å, b = 6.159 Å, c = 5.400 Å and β = 105.40° (Liao et al., Acta Crystallographica C, 1996; COD 2004491). The relaxed volume is 0.9% smaller. In the measured cell, the relaxed fractional coordinates put every atom but H within 0.03 Å of its measured place, and every H within 0.21 Å. A measured place of H is often rough, above all where it was found with X-rays, which hardly see H and put it too near the atom that it is bonded to.", "Measured: volume 12.83 Å³/atom (293 K, diffraction)."], "structure": {"cell": {"a": 15.178, "b": 6.135, "c": 5.374, "beta": 105.13}, "sites": [["K", "4i", 0.2362, 0, 0.2937], ["Mn", "2a", 0, 0, 0], ["Mn", "4h", 0, 0.2655, 0.5], ["V", "4i", 0.379, 0, 0.9076], ["O", "4i", 0.0728, 0, 0.7168], ["O", "4i", 0.2641, 0, 0.8178], ["O", "4i", 0.4147, 0, 0.2436], ["O", "8j", 0.0845, 0.2677, 0.2211], ["H", "4i", 0.1392, 0, 0.7531]], "relaxed_in": "r²SCAN+U (U = 1.7 eV on Mn and 1 eV on V)", "before_relaxation": {"source": "a measured one from the Crystallography Open Database", "space_group": "C2/m", "cell": {"a": 15.204, "b": 6.159, "c": 5.4, "beta": 105.4}, "sites": [["K", "4i", 0.2378, 0, 0.2953], ["Mn", "2a", 0, 0, 0], ["Mn", "4h", 0, 0.2644, 0.5], ["V", "4i", 0.3793, 0, 0.9076], ["O", "4i", 0.0724, 0, 0.7183], ["O", "4i", 0.2648, 0, 0.82], ["O", "4i", 0.4149, 0, 0.2436], ["O", "8j", 0.0855, 0.2682, 0.2233], ["H", "4i", 0.1396, 0, 0.792]]}}, "notes_on_the_results": {"notes": ["DFT reaches this structure both by itself and after a learned potential has taken the relaxation's first steps. No distortion of lower symmetry was looked for, except any that an order of spins or orbitals brings, so the crystal may be unstable against one.", "The hull is built from a list of measured and predicted phases of these elements, in the same method. Most of those were relaxed by a learned potential and then loosely by DFT, which in a few left the potential's cell as it was. Where a further search of such a phase's structure and magnetic order ended lower and lowers the hull, that result counts.", "The relaxed crystal is itself among the listed phases, and the Materials Project or the COD lists a sample in its space group.", "Occupations of the d shells' natural orbitals, out of 1 for each spin, with U = 1.7 eV on Mn and 1 eV on V: Mn1, majority 1.00 × 2, 0.99, 0.98 × 2 and minority 0.10, 0.08, 0.03, 0.02 × 2; Mn2, majority 0.99 × 3, 0.98, 0.97 and minority 0.10, 0.09, 0.03 × 3; V, 0.36, 0.35, 0.34, 0.30, 0.29 in both spins."]}, "run_times": {"relaxation_and_ground_state": ["r²SCAN+U single point, 6 runs (19 atoms, 48 k-points, spin-polarised): from 16 s to 24 s (both of those: light settings) on 4 vCPUs (AMD EPYC), summing to 1.9 min.", "r²SCAN+U single point, 12 runs (spin-polarised): from 5 s (38 atoms, 24 k-points, light settings) to 50 s (38 atoms, 100 k-points) on 16 vCPUs (AMD EPYC), summing to 3.0 min.", "r²SCAN+U relaxation, 3 runs (spin-polarised): from 11 s (19 atoms, 24 k-points, 6 steps) to 28 s (38 atoms, 24 k-points, 5 steps) on 16 vCPUs (AMD EPYC), summing to 56 s.", "r²SCAN+U single point with band energies, 2 runs (38 atoms, 100 k-points, spin-polarised): 49 s (bands at 29 k-points) and 70 s (bands at 110 k-points) on 16 vCPUs (AMD EPYC).", "Together these used 1.7 vCPU-hours."]}}